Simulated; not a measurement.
{"material": "I4/m Zr₅Te₄(100) on Fm-3m Co₂MnSi(110)", "family": "joints between two conductors", "design": {"substrate": "Co2MnSi", "film": "Zr5Te4", "fit": 1}, "method": "One abrupt interface between two stoichiometric slabs in vacuum, at 0 K, with the film strained to the substrate. Each crystal was relaxed beforehand in r²SCAN+rVV10 in VASP. The learned potential PET-MAD ranked its faces and endings, and with D3 chose the arrangement, and but for a ferromagnet set the film's thinning and inner displacements and each slab's far face, which DFT holds as they are. r²SCAN+rVV10 in our DFT code (PAW, 480 eV, dipole correction) relaxed up to 6 Å on each side of the interface, and the same atoms of each slab alone, for up to three pairs of endings. The values are those of the pair with the highest work of separation less what its two cuts cost in the potential.", "check_against_measurements": {"summary": "The works were compared with published values for 30 pairs. The 6 pairs of solid elements, whose values rest on estimated surface energies, were 0.27 J/m² off (root mean square), but the 24 of a metal on a carbide, nitride or boride, mostly measured as liquid drops and then raised by 28% (the median by which the solid metals' calculated surface energies exceed their liquids' measured surface tensions), were 1.3 J/m² too high on average, and their differences hardly beat predicting none (1.15 against 1.26 J/m²). The work functions of 41 faces, nearly all of elements, were 0.31 eV off, and 0.11 eV too low on average. Works between other compounds, and the distance, are unchecked. About a fifth of the library was added after this comparison: most of its magnets, ordered alloys and semimetals, every crystal of over 24 atoms, and those with Pr, Nd or a noble gas.", "properties": {"work of separation": {"bar": "missed, with an error in a change of 1.18 J/m², against a bar of 0.45 and 1.44 for predicting no change", "least_change_taken_as_resolved": "1.45 J/m²"}, "contact potential": {"bar": "missed, with an error in a change of 0.41 eV, against a bar of 0.30 and 0.82 for predicting no change", "least_change_taken_as_resolved": "0.45 eV"}}}, "warnings": ["Nothing tests whether the two crystals would react, or whether this interface could be grown. Other faces, endings or oxygen contents can give very different values."], "substrate": {"formula": "Co2MnSi", "space_group": "Fm-3m", "lattice_lengths_A": [5.573, 5.573, 5.573], "face": "(110)", "cells_in_the_ending": 1, "outer_planes_before_relaxing": "Co₂MnSi, Co₂MnSi at 2.0 Å", "bare_work_function_eV": 4.78}, "film": {"formula": "Zr5Te4", "space_group": "I4/m", "lattice_lengths_A": [10.804, 10.804, 3.87], "face": "(100)", "cells_in_the_ending": 1, "outer_planes_before_relaxing": "Te, Zr at 1.0 Å, Zr at 1.6 Å, Te at 2.5 Å", "bare_work_function_eV": 3.55}, "fit": "1 cell of Zr₅Te₄(100) on 2 of Co₂MnSi(110), with [001] along [1-10], in 43.9 Å² and 75 atoms; the film is strained by +3.2% and +1.8% in the plane and −2.6% along its normal", "values": {"work_of_separation_J_per_m2": 1.72, "shortest_distance_across_A": 2.43, "contact_potential_eV": -1.23}, "standard_errors": {}, "definitions": {"work_of_separation_J_per_m2": "The energy to part the interface into two relaxed slabs, with the film still strained.", "shortest_distance_across_A": "The shortest distance between an atom of the substrate and one of the film.", "contact_potential_eV": "The film's work function less the substrate's, on the bare faces that join."}, "search": ["the learned potential PET-MAD, with D3's dispersion, relaxed 32 placings, and has a work of separation of 1.34 J/m² for this one", "Co₂MnSi ends, before relaxing and in one cell of its face, in Co₂MnSi, Co₂MnSi at 2.0 Å", "Zr₅Te₄ ends, before relaxing and in one cell of its face, in Te, Zr at 1.0 Å, Zr at 1.6 Å, Te at 2.5 Å", "the potential has no spin, and was given Ni in place of Co", "in the search, ferromagnetic Co₂MnSi kept its bulk's structure throughout"], "other_endings": [], "bonding": "shortest distance across 2.43 Å (Te–Co, the film's atom first); contacts within 1.17 times their covalent radii and 0.7 Å of both atoms' shortest: Te–Co 4.6 per nm² at 2.43 Å, Zr–Si 4.6 per nm² at 2.66–2.86 Å, Te–Mn 4.6 per nm² at 2.72 Å, Zr–Mn 4.6 per nm² at 3.13–3.20 Å", "structure": {"cell_A": [[3.941, 0.0, 0.0], [0.0, 11.146, 0.0], [0.0, 0.0, 40.96]], "symbols": "Co Co Mn Si Co Co Mn Si Co Co Mn Si Co Co Mn Si Co Co Mn Si Co Co Mn Si Co Co Mn Si Co Co Mn Si Co Co Mn Si Co Co Mn Si Co Co Mn Si Co Co Mn Si Te Zr Zr Te Zr Te Zr Zr Te Te Zr Zr Te Zr Te Zr Zr Te Te Zr Zr Te Zr Te Zr Zr Te", "substrate_atoms": 48, "positions_from_the_learned_potential_A": [[0.0, 4.18, 6.55], [0.0, 1.39, 6.55], [1.97, 2.79, 6.55], [1.97, 0.0, 6.55], [1.97, 1.39, 8.52], [1.97, 4.18, 8.52], [0.0, 0.0, 8.52], [0.0, 2.79, 8.52], [0.0, 4.18, 10.49], [0.0, 1.39, 10.49], [1.97, 2.79, 10.49], [1.97, 0.0, 10.49], [1.97, 1.39, 12.46], [1.97, 4.18, 12.46], [0.0, 0.0, 12.46], [0.0, 2.79, 12.46], [0.0, 4.18, 14.43], [0.0, 1.39, 14.43], [1.97, 2.79, 14.43], [1.97, 0.0, 14.43], [1.97, 1.39, 16.4], [1.97, 4.18, 16.4], [0.0, 0.0, 16.4], [0.0, 2.79, 16.4], [0.0, 9.75, 6.55], [0.0, 6.97, 6.55], [1.97, 8.36, 6.55], [1.97, 5.57, 6.55], [1.97, 6.97, 8.52], [1.97, 9.75, 8.52], [0.0, 5.57, 8.52], [0.0, 8.36, 8.52], [0.0, 9.75, 10.49], [0.0, 6.97, 10.49], [1.97, 8.36, 10.49], [1.97, 5.57, 10.49], [1.97, 6.97, 12.46], [1.97, 9.75, 12.46], [0.0, 5.57, 12.46], [0.0, 8.36, 12.46], [0.0, 9.75, 14.43], [0.0, 6.97, 14.43], [1.97, 8.36, 14.43], [1.97, 5.57, 14.43], [1.97, 6.97, 16.4], [1.97, 9.75, 16.4], [0.0, 5.57, 16.4], [0.0, 8.36, 16.4], [2.0, 0.97, 34.41], [0.03, 10.27, 33.28], [0.03, 2.24, 32.64], [2.0, 8.49, 32.05], [2.0, 0.36, 31.34], [2.0, 3.46, 30.85], [0.03, 9.4, 30.02], [0.03, 1.76, 29.39], [0.02, 6.55, 29.14], [2.0, 10.9, 28.36], [2.0, 4.59, 28.15], [1.99, 8.04, 27.54], [0.03, 2.92, 26.71], [0.03, 5.94, 26.12], [0.02, 8.96, 25.54], [2.0, 3.86, 24.72], [2.0, 7.29, 24.11], [1.99, 0.98, 23.89], [0.03, 5.35, 23.12], [0.03, 10.07, 22.83], [0.02, 2.49, 22.33], [2.0, 8.45, 21.24], [1.99, 0.43, 21.01], [1.99, 3.47, 20.36], [0.03, 9.24, 19.06], [0.02, 1.92, 18.86], [2.0, 11.1, 18.32]], "relaxed_positions_A": [[0.0, 4.18, 6.55], [0.0, 1.39, 6.55], [1.97, 2.79, 6.55], [1.97, 0.0, 6.55], [1.97, 1.39, 8.52], [1.97, 4.18, 8.52], [0.0, 0.0, 8.52], [0.0, 2.79, 8.52], [0.0, 4.18, 10.49], [0.0, 1.39, 10.49], [1.97, 2.79, 10.49], [1.97, 0.0, 10.49], [1.97, 1.39, 12.45], [1.97, 4.2, 12.45], [0.0, -0.01, 12.44], [0.0, 2.8, 12.45], [0.0, 4.23, 14.42], [0.0, 1.37, 14.39], [1.97, 2.82, 14.39], [1.97, -0.02, 14.42], [1.97, 1.48, 16.33], [1.97, 4.07, 16.48], [0.0, -0.01, 16.4], [0.0, 2.81, 16.19], [0.0, 9.75, 6.55], [0.0, 6.97, 6.55], [1.97, 8.36, 6.55], [1.97, 5.57, 6.55], [1.97, 6.97, 8.52], [1.97, 9.75, 8.52], [0.0, 5.57, 8.52], [0.0, 8.36, 8.52], [0.0, 9.75, 10.49], [0.0, 6.97, 10.49], [1.97, 8.36, 10.49], [1.97, 5.57, 10.49], [1.97, 6.96, 12.46], [1.97, 9.74, 12.46], [0.0, 5.58, 12.46], [0.0, 8.34, 12.47], [0.0, 9.74, 14.42], [0.0, 6.93, 14.45], [1.97, 8.32, 14.42], [1.97, 5.58, 14.53], [1.97, 7.05, 16.48], [1.97, 9.65, 16.39], [0.0, 5.56, 16.55], [0.0, 8.34, 16.34], [1.98, 1.13, 34.36], [0.01, 10.43, 33.23], [0.0, 2.4, 32.58], [1.98, 8.65, 32.0], [1.98, 0.52, 31.29], [1.98, 3.62, 30.79], [0.01, 9.56, 29.96], [0.01, 1.92, 29.34], [0.0, 6.71, 29.08], [1.98, 11.06, 28.3], [1.98, 4.75, 28.09], [1.97, 8.2, 27.48], [0.01, 3.08, 26.65], [0.01, 6.1, 26.07], [0.0, 9.12, 25.48], [1.98, 4.02, 24.66], [1.98, 7.45, 24.05], [1.97, 1.14, 23.84], [0.01, 5.51, 23.08], [0.0, 10.2, 22.75], [0.0, 2.68, 22.26], [1.97, 8.58, 21.21], [1.97, 0.57, 20.96], [1.97, 3.65, 20.23], [0.0, 9.3, 19.03], [0.0, 2.07, 18.74], [1.97, 11.18, 18.28]], "largest_force_eV_per_A": 0.06}, "run_times": ["structure search with the learned potential PET-MAD and D3 (75 atoms): 135 s on 16 vCPUs (AMD EPYC).", "r²SCAN+rVV10 relaxation of a slab in our DFT code, 3 runs (27 to 75 atoms): 31 to 776 s each on 16 vCPUs (AMD EPYC).", "r²SCAN+rVV10 single point of a slab in our DFT code (75 atoms): 5,986 s on 16 vCPUs (AMD EPYC).", "r²SCAN+rVV10 single point of a slab in our DFT code, 2 runs (27 to 48 atoms): 92 to 141 s each on 16 vCPUs (AMD EPYC, Intel Xeon)."]}